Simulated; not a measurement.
{"formula": "Cu3NbTe2Se2", "space_group": "Cmm2", "property": "second-order optical susceptibility", "method": {"name": "r²SCAN perturbation theory to third order, for the electrons at low frequency with the ions held, on the structure from r²SCAN+rVV10", "program": "The DFT code, with our own scripts for the figures over directions", "known_error": "In our tests on CdTe, ZnGeP₂, GaAs and ZnO, whose gaps in r²SCAN are under 1.5 eV, the largest entries were 1.2, 1.2, 1.35 and 3.2 times those measured with infrared light (ZnO's by Zu et al., arXiv:2304.14532), and a smaller entry was far rougher."}, "notes": ["The response has local fields but no excitons, and keeps r²SCAN's own gap, which is about 1.1 eV on its k-mesh, though a mesh can miss the band edges.", "d is half of χ⁽²⁾, in Voigt's notation with x, y and z along a, b and c. Symmetry, and Kleinman's at low frequency, gives the entries that aren't listed, and all change sign in the inverted crystal.", "A powder's d is Kurtz and Perry's root mean square over orientations, which ignores phase matching. The largest d is a size, without its sign.", "Copper's filled 3d levels lie too high in r²SCAN, which often makes the gap far too narrow, so the electrons' response may be several times too large.", "The values leave out spin–orbit coupling.", "The remaining notes are on the crystal's structure and ground state.", "r²SCAN+rVV10 puts Cu's and Ag's filled d levels too high, so such a compound's gap is typically 0.6 to 1.1 eV too narrow, and can close."], "structure": {"cell": {"a": 8.076, "b": 8.251, "c": 5.742}, "sites": [["Cu", "2a", 0, 0, 0], ["Cu", "4c", 0.25, 0.25, 0.4865], ["Nb", "2a", 0, 0, 0.4936], ["Te", "4d", 0.2685, 0, 0.7588], ["Se", "4e", 0, 0.2421, 0.2472]], "relaxed_in": "r²SCAN+rVV10", "starting_structure": "a calculated one from the Materials Project"}, "values": {"powder_d_pm_per_V": 23.0, "largest_d_with_pump_and_harmonic_polarised_alike_pm_per_V": 35.6, "light_polarised_for_that_d": "at θ = 58° from z and φ = 0° from x", "d_pm_per_V": {"d31": 33.8, "d33": -20.7, "d32": -13.8}, "refractive_indices_for_light_polarised": {"along a": 2.968, "along b": 2.836, "along c": 2.849}, "miller_ratio_pm_per_V": 0.059}, "ground_state": {"method": "r²SCAN+rVV10", "program": "dft", "energy_above_hull_meV_per_atom": 2, "magnetic_order": "none"}, "notes_on_the_results": {"notes": ["Miller's ratio is the powder's d over the cube of the mean linear susceptibility. The run bounds its own numerical error at 0.02 pm/V in an entry of d."]}, "run_times": {"this_property": ["r²SCAN DFPT Raman tensors and χ⁽²⁾ with their ground state (8 atoms, 4×4×4 k-mesh, 7×7×7 k-mesh for the density and further k-points of its own for the field's response): 2.9 min on 16 vCPUs (AMD EPYC)."]}}